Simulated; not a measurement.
{"molecule": "HfCl3(NiPr2)", "what": "The cross section and rate for the ionisation of trichloro(diisopropylamido)hafnium by electrons, with its polarisability, in the gas", "formula": "C6H14Cl3HfN", "ligands": {"NiPr2": "diisopropylamido"}, "about": "Each species is calculated as one molecule in vacuum, in its lowest form found. Molecules are chosen to fill series, and some have never been made.", "series": ["The ions of MCl3(NiPr2), in the gas", "The ions of HfCl3X, in the gas"], "method": {"structure": "The lowest form found of the neutral, a singlet, from starts that the learned potential OrbMol-v2 proposed. It was relaxed in ωB97X-D3(BJ), in PySCF.", "cross_section": "The binary-encounter-Bethe (BEB) model of Kim and Rudd (Phys. Rev. A 50, 3954), a formula with no fitted constant, on the binding and kinetic energies of Hartree–Fock orbitals from PySCF 2.15.1. Those are in def2-TZVP. The level with the largest share (98%) of the orbital that ωB97X-D3(BJ)'s ion lacks is moved to ωB97M-V's vertical ionisation energy, as is any that lies above that, and the others keep Hartree–Fock's energies, which are often too deep. The rates depend strongly on those levels, so they're rougher than the peak. It's the total over all the ions that a collision gives, but leaves out excitation followed by autoionisation. Orbitals of like energies are listed together. Atoms beyond Ne have that basis uncontracted, and SBKJC core potentials, after Huo and Kim (Chem. Phys. Lett. 319, 576). Ionisation from those cores is left out.", "on_G₀W₀'s_levels": "The same sum, on ωB97X-D3(BJ)'s orbitals in that basis, with their binding energies from PySCF's G₀W₀ (density-fitted, by analytic continuation), and with no level moved. Each estimates a band of the photoelectron spectrum, without spin–orbit coupling, though beyond about 20 eV a real band often breaks up into satellites. Levels that DFT puts deeper than 40 eV only keep DFT's energies, and are marked so. A level's make-up is Löwdin's, in the free atoms' orbitals.", "dipole_and_polarisability": "ωB97M-V without its VV10 term, in PySCF, with all electrons in x2c-TZVPPall and diffuse functions. The polarisability is the electronic part alone, from the dipole in small static fields."}, "checks_against_measurements": ["On 1 measured peak cross section of a transition metal's compound, BEB on Hartree–Fock's levels is off by 0.30 Å² (2.0%), but that is too few to judge. BEB on G₀W₀'s levels is off by 9.7%.", "The rates, and the cross sections away from the peak, aren't checked.", "On 23 measured first photoelectron bands of transition metals' compounds (mostly closed shells), G₀W₀ is off by a mean of 0.25 eV (2.6%) and at most 0.7 eV, which passes the limit of 5% that was set beforehand. Their deeper levels aren't checked.", "On 16 measured polarisabilities (of hydrides, halides, three metallocenes and OsO4), ωB97M-V is off by a mean of 0.31 Å³ (3.6%), which passes the limit of 6% that was set beforehand, as do its trends. It had no case like this one, so this counts as unchecked."], "vertical_ionisation_energy_eV": {"ωB97M-V": 8.74, "PBE0-D3(BJ)": 8.54, "r²SCAN-D4": 8.41, "B2GP-PLYP-D3(BJ)": 8.76}, "Hartree–Fock_orbitals_[binding_eV,kinetic_eV,electrons]": [[10.2, 43.1, 2, "moved to the ionisation energy"], [12.2, 33.1, 2], [12.3, 23.4, 2], [12.8, 24.0, 4], [12.8, 29.9, 2], [13.2, 23.3, 4], [13.5, 33.4, 2], [13.7, 27.1, 4], [13.8, 27.0, 2], [14.1, 31.2, 4], [14.3, 27.9, 2], [14.9, 27.4, 6], [15.7, 28.2, 2], [16.0, 28.1, 2], [16.6, 28.2, 4], [17.6, 30.1, 2], [18.6, 27.5, 2], [20.8, 36.1, 2], [22.9, 35.0, 2], [25.8, 35.0, 4], [27.1, 41.3, 2], [29.1, 16.3, 6], [29.4, 34.6, 2], [33.1, 44.4, 2], [46.5, 42.9, 6], [83.1, 33.1, 2], [306.1, 435.9, 12], [423.3, 601.9, 2]], "BEB_cross_section_Å²": {"10 eV": 0.19, "12 eV": 0.496, "15 eV": 2.69, "20 eV": 9.47, "30 eV": 19.2, "50 eV": 27.5, "70 eV": 29.4, "100 eV": 28.7, "200 eV": 22.8, "500 eV": 13.4, "1000 eV": 8.08}, "its_peak": {"eV": 76, "Å²": 29.5}, "BEB_rate_coefficient_for_Maxwellian_electrons_m³_per_s": {"kT = 2 eV": {"value": 4.7e-16, "with_the_methods'_highest_and_lowest_ionisation_energies": [4.7e-16, 5.3e-16]}, "kT = 3 eV": {"value": 4.4e-15, "with_the_methods'_highest_and_lowest_ionisation_energies": [4.3e-15, 4.6e-15]}, "kT = 5 eV": {"value": 3.3e-14, "with_the_methods'_highest_and_lowest_ionisation_energies": [3.3e-14, 3.3e-14]}, "kT = 10 eV": {"value": 1.9e-13, "with_the_methods'_highest_and_lowest_ionisation_energies": [1.9e-13, 1.9e-13]}}, "on_G₀W₀'s_levels": {"G₀W₀_levels_[binding_eV,kinetic_eV,electrons,make-up]": [[9.1, 44.0, 2, "58% N 2p"], [11.2, 34.0, 2, "42% Cl 3p, 23% C 2p"], [11.5, 23.7, 2, "99% Cl 3p"], [11.8, 23.8, 2, "91% Cl 3p"], [11.9, 30.3, 2, "47% Cl 3p, 22% C 2p"], [12.1, 25.2, 4, "73% Cl 3p"], [12.3, 23.5, 2, "79% Cl 3p"], [12.6, 33.3, 2, "65% C 2p, 23% H 1s"], [12.7, 27.2, 6, "61% Cl 3p"], [13.1, 31.6, 4, "48% C 2p, 26% H 1s"], [13.3, 28.9, 2, "51% Cl 3p, 20% C 2p"], [14.0, 27.7, 6, "50% C 2p, 32% H 1s"], [14.6, 28.9, 2, "70% C 2p, 26% H 1s"], [14.9, 29.1, 2, "53% C 2p, 30% H 1s"], [15.3, 28.8, 4, "62% C 2p, 22% H 1s"], [16.1, 30.9, 2, "61% C 2p"], [17.0, 28.3, 2, "58% C 2p"], [18.6, 36.4, 2, "35% C 2p, 28% H 1s"], [20.4, 35.7, 2, "29% C 2s, 28% H 1s"], [22.8, 35.8, 4, "48% C 2s, 32% H 1s"], [23.5, 42.2, 2, "37% C 2s, 22% H 1s"], [24.3, 16.3, 6, "87% Cl 3s"], [25.4, 35.6, 2, "56% C 2s"], [28.0, 44.8, 2, "35% C 2s, 34% N 2s"], [42.1, 42.9, 6, "97% Hf 5p", "DFT's"], [74.3, 33.6, 2, "98% Hf 5s", "DFT's"], [280.2, 435.5, 12, "99% C 1s", "DFT's"], [392.3, 601.3, 2, "100% N 1s", "DFT's"]], "BEB_cross_section_Å²": {"10 eV": 0.125, "12 eV": 0.572, "15 eV": 4.31, "20 eV": 12.3, "30 eV": 23.3, "50 eV": 32.0, "70 eV": 33.7, "100 eV": 32.5, "200 eV": 25.5, "500 eV": 14.8, "1000 eV": 8.91}, "its_peak": {"eV": 72, "Å²": 33.7}, "BEB_rate_coefficient_for_Maxwellian_electrons_m³_per_s": {"kT = 2 eV": 6.3e-16, "kT = 3 eV": 5.9e-15, "kT = 5 eV": 4.2e-14, "kT = 10 eV": 2.3e-13}, "agreement": "Its first level, at 9.07 eV, is 4% above ωB97M-V's vertical ionisation energy. Its peak is 14% above that on Hartree–Fock's levels, and its rate at kT = 3 eV is 35% above theirs."}, "in_ωB97M-V": {"dipole_moment_D": 3.98, "mean_polarisability_Å³": 24.0}, "atoms_in_ωB97X-D3(BJ)_Å": "Hf 0.000 0.000 0.000; Cl -1.396 -1.831 0.418; Cl 2.138 -0.719 -0.678; Cl -0.961 1.434 -1.602; C -1.809 1.042 3.099; C -0.284 0.931 3.059; C 0.214 -0.353 3.723; N 0.200 1.015 1.677; C 1.090 2.131 1.313; C 2.427 2.071 2.053; C 0.396 3.488 1.426; H -2.179 1.019 4.136; H -2.144 1.979 2.628; H -2.270 0.200 2.556; H 0.134 1.787 3.616; H -0.185 -1.237 3.199; H 1.313 -0.405 3.696; H -0.112 -0.406 4.774; H 1.336 2.003 0.229; H 2.917 1.101 1.884; H 3.101 2.870 1.705; H 2.280 2.205 3.136; H 0.129 3.704 2.473; H 1.057 4.295 1.075; H -0.523 3.501 0.822", "run_times": ["ωB97X-D3(BJ) relaxations of a neutral species, with its vibrations, and its single points in four functionals and with spin–orbit coupling, and its ions at that structure, its Hartree–Fock orbitals and its dipole in small fields, in PySCF (25 atoms): 3,231 s on 16 vCPUs (Intel Xeon).", "ωB97X-D3(BJ) single points of a neutral and its cation, with the neutral's Hartree–Fock orbitals and G0W0 levels, in PySCF (25 atoms): 645 s on 16 vCPUs (AMD EPYC)."]}